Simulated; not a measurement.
{"formula": "MnV2Se2S2", "space_group": "C2/m", "property": "phonon spectrum", "method": {"name": "harmonic phonons by finite displacements in r²SCAN", "program": "The DFT code for the forces and phonopy 4.13 for the interpolation, with our own scripts for the force constants and sums", "known_error": "In our tests of r²SCAN on magnetic insulators, mostly with a U, the highest optical frequency at Γ, without any longitudinal shift, was typically 1% from the measured one and at worst 35% (17 crystals), and the entropy, which lacks the spins' part, up to 22% too low (4)."}, "notes": ["The force constants are from frozen waves at 6 distinct wavevectors, on a superlattice that is at least 7 Å across.", "On a superlattice under 10 Å across the displacements may be off by 5% or more, since it has few of the long waves on which they rest.", "The sums over the modes are given whether or not the crystal survives to each temperature, and leave out anharmonicity, thermal expansion and the spins' part.", "The forces are those of its calculated ferrimagnetic order at 0 K.", "An instability between the calculated wavevectors could be missed, as could a weak one to a uniform strain.", "The Debye temperature is that of a Debye spectrum with the same mean frequency, and can lie far from the usual one, which rests on the sound waves.", "The dispersion's lines are in the reciprocal axes of the conventional cell, and run from Γ up to the wave that doubles the primitive cell. A point with * is interpolated, which is least sure for the lowest branches, and can make a real mode imaginary. On a superlattice under 10 Å across, a low mode with * can be off by half or more, as one was in our test of HfVGe. Without the LO–TO splitting, its longitudinal modes may be too low at ζ = 0, and any interpolated point is less sure.", "Wavevectors q are in the reciprocal axes of the conventional cell.", "The remaining notes are on the crystal's structure and ground state.", "r²SCAN can choose the wrong magnetic order, or give one to a crystal that really has none."], "caution": "Some of these results are doubtful; see the notes after them.", "values": {"has_imaginary_modes": false, "highest_frequency_cm-1": 330, "optical_frequencies_at_gamma_cm-1": [85, 119, 132, 138, 161, 173, 196, 197, 205, 221, 222, 244, 249, 257, 274, 290, 299, 317], "frequencies_at_zone_boundary_cm-1": {"q = (1, 0, 0)": [44, 73, 75, 91, 99, 122, 138, 167, 173, 190, 206, 206, 218, 231, 237, 249, 260, 281, 293, 294, 330], "q = (1, 0, 1/2)": [64, 72, 89, 102, 108, 119, 124, 140, 185, 186, 212, 219, 221, 234, 252, 252, 255, 256, 281, 299, 325], "q = (0, 0, 1/2)": [71, 76, 77, 82, 112, 133, 137, 152, 160, 184, 209, 210, 216, 227, 251, 256, 256, 262, 290, 301, 326], "q = (1/2, 1/2, 1/2)": [93, 113, 116, 131, 131, 133, 160, 164, 182, 199, 206, 208, 221, 222, 224, 270, 270, 297, 300, 302, 310], "q = (1/2, 1/2, 0)": [94, 111, 120, 128, 137, 148, 153, 167, 190, 190, 205, 207, 211, 243, 252, 259, 262, 277, 285, 310, 313]}, "dispersion_cm-1": {"(ζ, 0, 0)": {"ζ = 0": [0, 0, 0, 85, 119, 132, 138, 161, 173, 196, 197, 205, 221, 222, 244, 249, 257, 274, 290, 299, 317], "ζ = 1/4*": [16, 23, 36, 84, 120, 126, 139, 162, 174, 195, 200, 205, 217, 226, 242, 249, 257, 275, 291, 297, 321], "ζ = 1/2*": [29, 44, 67, 81, 114, 121, 140, 164, 174, 193, 206, 208, 213, 230, 239, 249, 258, 277, 292, 293, 326], "ζ = 3/4*": [40, 62, 77, 90, 101, 122, 139, 167, 173, 191, 206, 208, 215, 231, 237, 249, 259, 280, 292, 294, 330], "ζ = 1": [44, 73, 75, 91, 99, 122, 138, 167, 173, 190, 206, 206, 218, 231, 237, 249, 260, 281, 293, 294, 330]}, "(0, ζ, 0)": {"ζ = 0": [0, 0, 0, 85, 119, 132, 138, 161, 173, 196, 197, 205, 221, 222, 244, 249, 257, 274, 290, 299, 317], "ζ = 1/4*": [62, 75, 110, 116, 120, 144, 146, 162, 175, 188, 194, 213, 223, 227, 235, 258, 271, 278, 290, 302, 305], "ζ = 1/2*": [95, 115, 119, 122, 137, 151, 154, 167, 184, 197, 206, 207, 207, 248, 249, 255, 263, 282, 283, 306, 315], "ζ = 3/4*": [92, 94, 104, 110, 125, 130, 150, 161, 175, 199, 204, 211, 226, 238, 244, 257, 270, 274, 290, 292, 313], "ζ = 1": [44, 73, 75, 91, 99, 122, 138, 167, 173, 190, 206, 206, 218, 231, 237, 249, 260, 281, 293, 294, 330]}, "(0, 0, ζ)": {"ζ = 0": [0, 0, 0, 85, 119, 132, 138, 161, 173, 196, 197, 205, 221, 222, 244, 249, 257, 274, 290, 299, 317], "ζ = 1/8*": [23, 24, 41, 85, 118, 120, 145, 158, 174, 194, 199, 206, 217, 229, 243, 249, 257, 267, 297, 300, 316], "ζ = 1/4*": [44, 46, 78, 85, 107, 117, 143, 154, 176, 190, 205, 208, 213, 237, 242, 250, 257, 262, 296, 307, 315], "ζ = 3/8*": [62, 63, 84, 88, 114, 118, 137, 153, 171, 186, 208, 210, 214, 231, 251, 251, 256, 262, 293, 303, 322], "ζ = 1/2": [71, 76, 77, 82, 112, 133, 137, 152, 160, 184, 209, 210, 216, 227, 251, 256, 256, 262, 290, 301, 326]}}, "density_of_states": {"bin_width_cm-1": 20, "percent_of_modes": [0, 0, 1, 3, 7, 9, 9, 7, 6, 7, 11, 8, 8, 9, 8, 7, 1]}, "mean_frequency_cm-1": 196, "mean_frequency_by_element_cm-1": {"Mn": 131, "V": 217, "Se": 164, "S": 240}, "debye_temperature_of_the_mean_frequency_K": 377, "widest_gap_cm-1": 0, "zero_point_energy_meV_per_atom": 36.5, "vibrational_free_energy_meV_per_atom": {"50 K": 36, "100 K": 34, "200 K": 18, "298 K": -7, "600 K": -128, "1000 K": -347}, "vibrational_entropy_J_per_K_mol_atoms": {"50 K": 2.0, "100 K": 8.4, "200 K": 20.6, "298 K": 29.4, "600 K": 46.1, "1000 K": 58.6}, "isochoric_heat_capacity_J_per_K_mol_atoms": {"50 K": 5.0, "100 K": 13.6, "200 K": 20.9, "298 K": 23.0, "600 K": 24.4, "1000 K": 24.8}, "isochoric_specific_heat_at_298_K_J_per_g_K": 0.424, "mean_on_site_force_constant_N_per_m": {"Mn": 63, "V": 156, "Se": 143, "S": 115}, "rms_displacement_along_one_axis_at_298_K_Å": {"Mn": 0.105, "V": 0.078, "Se": 0.078, "S": 0.08}, "rms_displacement_along_one_axis_at_0_K_Å": {"Mn": 0.051, "V": 0.043, "Se": 0.039, "S": 0.049}, "rms_displacement_by_axis_at_298_K_Å": {"Mn": {"a": 0.104, "b": 0.114, "c": 0.107}, "V": {"a": 0.08, "b": 0.076, "c": 0.076}, "Se": {"a": 0.076, "b": 0.082, "c": 0.077}, "S": {"a": 0.082, "b": 0.079, "c": 0.077}}}, "structure": {"cell": {"a": 13.072, "b": 3.572, "c": 6.083, "beta": 113.93}, "sites": [["Mn", "2a", 0, 0, 0], ["V", "4i", 0.2543, 0, 0.2806], ["Se", "4i", 0.118, 0, 0.4681], ["S", "4i", 0.3564, 0, 0.0077]], "relaxed_in": "r²SCAN", "starting_structure": "a calculated one from the Open Quantum Materials Database"}, "ground_state": {"method": "r²SCAN", "program": "dft", "energy_above_hull_meV_per_atom": 37, "magnetic_order": "ferrimagnetic", "kind_of_order_is_decided_in_this_method": false}, "notes_on_the_results": {"notes": ["With so small a gap the electrons are smeared by 0.15 eV, as a metal's are, which can put some of them across it.", "The band gap in r²SCAN is too small for Born charges, so the LO–TO splitting is left out near Γ, and the top of each band of modes may be too low. So may the highest frequency, and any gap between the bands may be too wide or not be real.", "The zone's boundary is listed only where a wave doubles the cell. The softest mode there has 54% of its kinetic energy on Se, 33% on V and 13% on S, and moves the atoms mostly along b.", "The spectrum has no gap wider than 6 cm⁻¹.", "The remaining notes are on the crystal's structure and ground state.", "The magnetic order is undecided, since the lowest states are too close to rank with confidence.", "The gap depends on the order: in r²SCAN and on the same k-points, another state, with opposed spins and no net moment, has a gap that is 0.15 eV wider.", "Calculated moments can open a gap as narrow as this crystal's in one that is really a metal, as r²SCAN's do in TaSe₂, though a real gap may also be wider."]}, "run_times": {"this_property": ["r²SCAN single point, 65 runs (spin-polarised): from 19 s (7 atoms, 672 k-points) to 2.1 min (14 atoms, 336 k-points) on 16 vCPUs, summing to 65 min.", "phonopy, phonon spectrum and thermal properties from given force constants (7 atoms): 2 s on 4 vCPUs (Intel Xeon).", "phonopy, phonon density of states from given force constants (7 atoms): 2 s on 4 vCPUs (Intel Xeon).", "phonopy, phonon dispersion from given force constants (7 atoms): 1 s on 4 vCPUs (AMD EPYC).", "Together these used 17 vCPU-hours."]}}